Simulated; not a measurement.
{"property": "core-level binding energies and their shifts (XPS)", "surface": "bare anatase TiO₂(101)", "species": "Hhfac (hexafluoroacetylacetone (enol)), after a reaction on the surface. It is split into C5HF6O2 (bonded to the surface's Ti) and H (bonded to the surface's O). Within the adsorbate 1 O–H bond opened.", "structure_from": "r²SCAN+rVV10 in our DFT code relaxed it, after a search with a learned potential. That search was for the whole adsorbate and met this product on the way, so other products may lie lower, and the barrier to it wasn't calculated. In that functional it lies at -1.56 eV from the clean slab and the free adsorbate.", "series": ["Core levels of the products of the adsorption of the β-diketones on bare anatase TiO₂(101), changing the end groups", "Core levels of the products of the adsorption of Hhfac on bare oxides, changing the oxide"], "slab": "The slab was cut from the bulk crystal, with 4 corrugated layers, of which the lowest is held. Its back is bare and relaxed. Here its cell has 98 O, 48 Ti, 5 C, 6 F and 2 H in all, on 1.16 nm², which makes 0.86 of the added species per nm².", "definition": "A binding energy is the energy that takes one electron out of that atom's core shell, with the other electrons relaxed and the nuclei held, as in the main line of an X-ray photoelectron spectrum (XPS). It counts from the clean face's vacuum level, with the substrate's own lines held where they are on the clean face, as spectra are aligned in practice. A measured spectrum counts from the sample's Fermi level, and so lies several eV lower, so it's the distances between the lines here, the substrate's included, that compare with one. A shift is this line less the other, so that a positive one is a higher binding energy. Its initial-state part is the change in the depth of the shell's Kohn–Sham level without a hole, and its final-state part is the rest, which is negative where the hole is better screened. Satellites, multiplets and vibrations are left out.", "method": "Plane-wave PAW DFT in VASP 6.6.1, in r²SCAN, HSE06 and PBEsol, all on that one structure, with a cutoff of 450 eV, real-space projectors, Gaussian smearing of 0.05 eV, the Γ point, and the Coulomb kernel cut off across the vacuum. The PAW files are O, Ti_sv, C, F and H. Each energy is the difference of two self-consistent total energies, with and without the hole (ΔSCF). The hole is spherical and has no spin, and the rest of the core is frozen. The runs have no spin. The electron leaves the slab. Our own classical correction turns the thin slab, with a hole in every cell, into a thick solid with one hole. It treats the hole as a charge in a layered dielectric (after Komsa and Pasquarello, Phys. Rev. Lett. 110, 095505, 2013), whose permittivity is the slab's own answer to a field in r²SCAN. With a hole the bands' fillings are held, with few or no empty bands, so VASP's warnings of too few bands and of their order are expected. The energy is minimised until a step gains under 3 meV, or for at most 16 steps (twice, if those still gain over 30), in PBEsol from the ground state's orbitals, and then in each other functional from the last one's. That aims at the state which grows out of the ground state, though where the hole pulls an empty level down, electrons can drift into it. Charges are Bader's, from critic2, and count the hole's own. They're only a rough guide to a shift, since a hole makes its atom's basin swell, and the border between two atoms of one element moves easily. So a species' gain of Bader electrons overstates what the hole draws from the slab, most of all where its atom is bonded to the surface. A bond here is a distance within about 0.4 Å of the sum of two covalent radii.", "scale": "The calculation gives only differences, so each functional is made to match one measured line of each element, which no shift depends on: O 1s at 539.9 eV in H2O gas (as given by Ozaki et al., 2016); F 1s at 694.31 eV in HF gas (as given by Beach, 1985); C 1s at 290.84 eV in CH4 gas (as given by Wang and Chong, 2025); Ti 2p3/2 at 453.8 eV from the Fermi level in titanium (as given by the X-Ray Data Booklet), with HSE06 made to match r²SCAN on TiCl4 gas instead. ", "known_errors": "Our lab check was on OH, water and small molecules on oxides, half of them on TiO₂. r²SCAN missed 14 measured shifts between two lines of one element in one sample by 0.30 eV on average, or 11% of their mean size (HSE06 by 0.31 eV and PBEsol by 0.29 eV), and by 1.1 at most, and had the right sign in 14 of the 14 of 0.2 eV or more. It missed 4 distances between lines of unlike elements by 0.34 eV on average, or 0.16% (HSE06 by 0.26 eV and PBEsol by 0.53 eV), and by 0.5 at most. That met our own marks. It had no case like this one, with such a species on this sort of substrate, so these values' errors may be larger. A transition metal's own line in a compound is less sure: r²SCAN missed 6 measured shifts of Ti, Cr, Fe and Co between gases by 0.45 eV on average, or 18% (HSE06 by 0.30 eV). The scale of Ti is set in a metallic crystal, and carries over to other materials less well. On such scales r²SCAN's binding energies of gases were off from measurements by -0.1 to +0.1 eV for Sn, -1.2 to -0.3 eV for Ti, -1.1 to -0.3 eV for Cr, +0.3 to +0.4 eV for Fe and +0.2 to +0.9 eV for Co (at most 0.3%), and no other element was tested. A distance between such a line and another element's has that error too, and shifts between like compounds should be surer. On the molecules by which we chose the PAW files, r²SCAN's shifts differed on average from those of all-electron PySCF, whose whole core relaxes, by 0.03 eV for O (2%; 8 molecules; 0.05 eV in the final-state part alone), 0.03 eV for F (3%; 8 molecules; 0.01 eV in the final-state part alone), 0.05 eV for C (1%; 10 molecules; 0.03 eV in the final-state part alone) and 0.09 eV for Ti (3%; 3 molecules; 0.10 eV in the final-state part alone). In tests on a few insulators and semiconductors, a line moved by 0.03 eV on average and 0.16 at most with the holes twice as far apart, at the same coverage (21 holes, in PBEsol); by 0.03 eV on average and 0.10 at most with a thicker slab (9 holes, in PBEsol); by 0.01 eV on average and 0.08 at most with a finer k-mesh (15 holes, in PBEsol); by 0.03 eV on average and 0.13 at most with a cutoff of 600 eV and exact projectors (9 holes, in r²SCAN). Between our thin slabs of one compound, the distance of the substrate's own lines from each other varies by up to about 0.4 eV (0.7 in SrTiO₃). No shift of a surface species from a free molecule was checked against measurements, and such a one also has the error of the face's vacuum level. The lines are for this coverage, and include the field of the species in the other cells. In three PBEsol tests outside metals, a quarter of the coverage moved a line by 0.14 to 0.37 eV, or 14 to 27% of the species' change to the vacuum level. A line also depends on its structure: bonds 0.02 Å shorter moved one molecule's Hf 4f by 0.22 eV.", "substrate": {"about": "Its own lines are of a hole on one atom near the clean slab's middle, which is only 6 Å under its outermost atoms, moved by their initial-state shifts to the mean of that element's atoms there.", "binding_energy_eV": {"Ti 2p3/2": {"r²SCAN": 463.4, "HSE06": 463.7, "PBEsol": 462.98}, "O 1s": {"r²SCAN": 535.58, "HSE06": 535.64, "PBEsol": 535.67}}, "electronic_permittivity_in_the_slab's_middle_in_r²SCAN": 5.4, "change_of_the_vacuum_level_from_the_clean_face's_in_r²SCAN_eV": -0.06}, "lines": [{"line": "O 1s", "atom": "O1", "which_is": "O in C5HF6O2, bonded to C, and to Ti of the surface", "atoms_like_it_with_itself": 2, "bond_lengths_ang": {"C": [1.26], "surface Ti": [2.06]}, "height_over_the_clean_face's_outermost_heavy_atom_ang": 1.2, "binding_energy_eV": {"r²SCAN": 537.36, "HSE06": 537.34, "PBEsol": 537.36}, "shifts": [{"from": "the substrate's own line", "eV": {"r²SCAN": 1.78, "HSE06": 1.69, "PBEsol": 1.69}, "initial-state_part_in_r²SCAN_eV": 0.71, "final-state_part_in_r²SCAN_eV": 1.07}, {"from": "free Hhfac's O bonded to C", "eV": {"r²SCAN": -1.55, "HSE06": -1.57, "PBEsol": -1.58}, "initial-state_part_in_r²SCAN_eV": 0.03, "final-state_part_in_r²SCAN_eV": -1.58}], "in_r²SCAN": {"bader_charge_without_and_with_the_hole_e": [-1.21, -0.73], "species'_gain_of_bader_electrons_with_the_hole": 0.21, "range_of_the_like_atoms'_initial-state_shifts_from_this_one_eV": [0.0, 0.09], "correction_for_the_hole's_images_already_included_eV": 3.53}}, {"line": "F 1s", "atom": "F2", "which_is": "F in C5HF6O2, bonded to C", "atoms_like_it_with_itself": 6, "bond_lengths_ang": {"C": [1.35]}, "height_over_the_clean_face's_outermost_heavy_atom_ang": 4.2, "binding_energy_eV": {"r²SCAN": 693.41, "HSE06": 693.48, "PBEsol": 693.35}, "shifts": [{"from": "free Hhfac's F bonded to C (the mean of 6 such atoms, at 694.49 eV in r²SCAN, which lie from 694.41 to 694.63)", "eV": {"r²SCAN": -1.07, "HSE06": -1.05, "PBEsol": -1.1}, "initial-state_part_in_r²SCAN_eV": -0.07, "final-state_part_in_r²SCAN_eV": -1.0}], "in_r²SCAN": {"bader_charge_without_and_with_the_hole_e": [-0.66, 0.07], "species'_gain_of_bader_electrons_with_the_hole": 0.12, "range_of_the_like_atoms'_initial-state_shifts_from_this_one_eV": [-0.04, 0.07], "correction_for_the_hole's_images_already_included_eV": 3.94}}, {"line": "C 1s", "atom": "C3", "which_is": "C in C5HF6O2, bonded to O and 2 C", "atoms_like_it_with_itself": 2, "bond_lengths_ang": {"O": [1.26], "C": [1.39, 1.54]}, "height_over_the_clean_face's_outermost_heavy_atom_ang": 2.3, "doubt": "Its energy was slow to settle, probably as electrons drifted into a level that the hole pulls down. So every functional's value may include some or all of that transfer, and a measured line may be split, or lie higher. ", "binding_energy_eV": {"r²SCAN": 292.91, "HSE06": 293.17, "PBEsol": 292.77}, "shifts": [{"from": "free Hhfac's C bonded to O and 2 C (the mean of 2 such atoms, at 294.40 eV in r²SCAN, which lie from 294.33 to 294.47)", "eV": {"r²SCAN": -1.49, "HSE06": -1.44, "PBEsol": -1.54}, "initial-state_part_in_r²SCAN_eV": 0.06, "final-state_part_in_r²SCAN_eV": -1.55}], "in_r²SCAN": {"bader_charge_without_and_with_the_hole_e": [0.86, -0.27], "species'_gain_of_bader_electrons_with_the_hole": 0.21, "range_of_the_like_atoms'_initial-state_shifts_from_this_one_eV": [0.0, 0.09], "correction_for_the_hole's_images_already_included_eV": 3.64}}, {"line": "C 1s", "atom": "C4", "which_is": "C in C5HF6O2, bonded to 3 F and C", "atoms_like_it_with_itself": 2, "bond_lengths_ang": {"F": [1.33, 1.34, 1.35], "C": [1.55]}, "height_over_the_clean_face's_outermost_heavy_atom_ang": 3.1, "binding_energy_eV": {"r²SCAN": 297.63, "HSE06": 297.93, "PBEsol": 297.4}, "shifts": [{"from": "free Hhfac's C bonded to 3 F and C (the mean of 2 such atoms, at 298.93 eV in r²SCAN, which lie from 298.76 to 299.11)", "eV": {"r²SCAN": -1.3, "HSE06": -1.27, "PBEsol": -1.32}, "initial-state_part_in_r²SCAN_eV": -0.13, "final-state_part_in_r²SCAN_eV": -1.17}], "in_r²SCAN": {"bader_charge_without_and_with_the_hole_e": [1.88, 0.93], "species'_gain_of_bader_electrons_with_the_hole": 0.13, "correction_for_the_hole's_images_already_included_eV": 3.79}}, {"line": "C 1s", "atom": "C5", "which_is": "C in C5HF6O2, bonded to H and 2 C", "atoms_like_it_with_itself": 1, "bond_lengths_ang": {"H": [1.08], "C": [1.39, 1.4]}, "height_over_the_clean_face's_outermost_heavy_atom_ang": 2.9, "binding_energy_eV": {"r²SCAN": 290.26, "HSE06": 290.31, "PBEsol": 290.27}, "shifts": [{"from": "free Hhfac's C bonded to H and 2 C", "eV": {"r²SCAN": -1.53, "HSE06": -1.52, "PBEsol": -1.54}, "initial-state_part_in_r²SCAN_eV": -0.1, "final-state_part_in_r²SCAN_eV": -1.43}], "in_r²SCAN": {"bader_charge_without_and_with_the_hole_e": [0.01, -1.23], "species'_gain_of_bader_electrons_with_the_hole": 0.18, "correction_for_the_hole's_images_already_included_eV": 3.7}}, {"line": "Ti 2p3/2", "atom": "Ti6", "which_is": "surface Ti bonded to 5 O, and to O of the species", "atoms_like_it_with_itself": 2, "bond_lengths_ang": {"O": [1.83, 1.88, 1.96, 1.97, 2.07], "species O": [2.06]}, "height_over_the_clean_face's_outermost_heavy_atom_ang": -0.7, "doubt": "Its energy was slow to settle, probably as electrons drifted into a level that the hole pulls down. So every functional's value may include some or all of that transfer, and a measured line may be split, or lie higher. ", "binding_energy_eV": {"r²SCAN": 463.36, "HSE06": 463.67, "PBEsol": 462.94}, "shifts": [{"from": "the substrate's own line", "eV": {"r²SCAN": -0.04, "HSE06": -0.02, "PBEsol": -0.04}, "initial-state_part_in_r²SCAN_eV": -0.1, "final-state_part_in_r²SCAN_eV": 0.06}], "in_r²SCAN": {"bader_charge_without_and_with_the_hole_e": [2.32, 2.1], "correction_for_the_hole's_images_already_included_eV": 3.25}}, {"line": "O 1s", "atom": "O7", "which_is": "surface O bonded to H and 2 Ti", "atoms_like_it_with_itself": 1, "bond_lengths_ang": {"H": [0.97], "Ti": [1.97, 2.09]}, "height_over_the_clean_face's_outermost_heavy_atom_ang": 0.0, "binding_energy_eV": {"r²SCAN": 537.35, "HSE06": 537.43, "PBEsol": 537.29}, "shifts": [{"from": "the substrate's own line", "eV": {"r²SCAN": 1.76, "HSE06": 1.79, "PBEsol": 1.63}, "initial-state_part_in_r²SCAN_eV": 0.53, "final-state_part_in_r²SCAN_eV": 1.23}], "in_r²SCAN": {"bader_charge_without_and_with_the_hole_e": [-1.25, -0.8], "correction_for_the_hole's_images_already_included_eV": 3.25}}], "agreement_of_the_functionals": {"shifts_whose_sign_they_agree_on": 7, "shifts_whose_sign_they_disagree_on": 0, "other_shifts_within_0.1_eV_of_zero_in_one_or_more": 1, "their_mean_span": "0.06 eV, or 5% of the shifts' mean size"}, "clean_face's_top_atoms'_binding_energies_in_r²SCAN_eV": ["O bonded to 2 Ti, 0.0 Å deep: 535.58", "Ti bonded to 5 O, 0.9 Å deep: 463.26", "O bonded to 3 Ti, 0.6 Å deep: 535.92", "Ti bonded to 6 O, 1.4 Å deep: 463.46", "O bonded to 3 Ti, 1.4 Å deep: 535.66", "O bonded to 3 Ti, 2.4 Å deep: 536.18"], "structure": {"about": "In Å, with z along the outward normal. The atoms with lines are numbered, and the rest of the species and the slab's nearest atoms follow.", "cell_ang": [[11.325, 0.0, 0.0], [0.0, 10.247, 0.0], [0.0, 0.0, 28.0]], "atoms": ["O1 0.00 0.00 0.00", "F2 -4.05 0.40 3.06", "C3 -0.21 0.44 1.16", "C4 -3.89 1.14 1.95", "C5 -1.43 0.76 1.75", "Ti6 0.39 0.80 -1.86", "O7 -1.41 -2.66 -1.13", "O -2.93 0.11 0.02", "C -2.68 0.62 1.13", "C 1.07 0.60 2.00", "F 2.00 1.25 1.30", "F 1.56 -0.62 2.29", "F 0.88 1.25 3.15", "F -3.69 2.41 2.33", "F -5.01 1.08 1.24", "H -1.41 1.16 2.76", "H -0.68 -2.42 -0.54", "O 0.33 2.47 -1.10", "O 0.48 1.79 -3.45", "O 2.29 0.31 -1.82", "O -1.51 0.42 -2.22", "Ti -1.53 -4.37 -2.11", "O 0.38 -1.15 -2.57", "Ti -3.41 0.80 -1.87", "Ti -1.50 -1.39 -2.78", "O -1.57 -3.36 -3.55", "O -3.36 2.48 -1.11", "O -3.39 -1.16 -2.54", "O 0.36 -4.79 -1.80", "Ti 0.40 3.57 -2.55", "O -3.38 -4.78 -1.79", "O -5.29 0.31 -1.81", "Ti 2.27 -1.53 -2.58", "O 4.16 2.42 -1.14"]}, "run_times": ["the ground state of a slab in VASP, in PBEsol and then r²SCAN and then HSE06, with its answer to a field (159 atoms): 3,463 s on 16 vCPUs (AMD EPYC).", "a core hole of a slab in VASP, in PBEsol and then r²SCAN and then HSE06, 7 runs (159 atoms): 2,309 to 3,412 s each on 16 vCPUs (AMD EPYC, Intel Xeon)."]}